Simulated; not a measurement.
{"property": "XPS core-level shifts at a defect", "host": "monoclinic ZrO₂", "formula": "ZrO2", "space_group": "P2_1/c", "defect": "Ca on a site of Zr next to Ta on a site of Zr", "symbol": "Ca_Zr–Ta_Zr(-1)", "charge": -1, "series": ["Core-level shifts of Ca in monoclinic ZrO₂", "Core-level shifts of Ta in monoclinic ZrO₂", "Core-level shifts of the host's atoms around a guest on a site of Zr next to Ta on a site of Zr in monoclinic ZrO₂"], "method": "Every value is calculated by DFT, and not measured, in the plane-wave PAW program VASP 6.6.1. The cell has 144 sites, on a lattice from r²SCAN in our DFT code, with one mean-value k-point, a cutoff of 410 eV and the PAW files Ca_sv, O, Ta_pv and Zr_sv. The start is the lowest state of this charge in an earlier search of many sites, shapes and spins, in r²SCAN and HSE06. Its relaxation is in the meta-GGA r²SCAN, as a closed shell. That state's bonds, charges and core levels are used to choose at most three atoms, within 5.5 Å of the defect. On that structure, r²SCAN, the screened hybrid HSE06 and the GGA PBEsol give each one's binding energy as the difference of two total energies (ΔSCF), without and with a whole core hole. Its electron leaves the cell, the valence electrons relax, and the atoms and the other core electrons are held. The hole has no spin, and there is no spin–orbit coupling. Such an energy holds a constant of the PAW file, so only its shift is given, from a reference in the same supercell. Our own code aligns each cell with the perfect one by its far atoms' core levels, and takes out the potential of a charged defect's images, as Kumagai and Oba's point charges (Phys. Rev. B 89, 195205) in the crystal's calculated static permittivity. Bader charges are from critic2, with the smooth valence density summed in the whole density's basins, so they can differ from all-electron ones. The warm-ups start from neutral atoms' density, which in a charged cell draws a harmless warning from VASP's mixer (BRMIX).", "definitions": "A positive shift is to a higher binding energy. It's that between two peaks of one sample, with one Fermi level, in the limit of few defects. A defect that moves the Fermi level also moves all the peaks together, which isn't counted. A charged defect's own potential is counted, with no screening by free carriers or by a nearby defect of the other sign. The initial-state part is from the Kohn–Sham core level in the ground state, and the screening part is the rest, which is negative where the electrons screen the hole better than at the reference. The final state is the one that an SCF with a closed shell reached, and there are no satellites, widths or intensities. Few atoms lie beside a dilute defect, so a shift doesn't show that its peak could be seen. A small v is a vacancy.", "lab_check": "This method missed its lab check, whose mark was a mean miss of 25%. On 36 shifts of a host's atom with one or two known bonds changed, r²SCAN's mean miss was 0.63 eV, or 56% of the measured shifts' mean size (59% in HSE06 and 52% in PBEsol). Of the 34 that were measured at 0.3 eV or more, it gave 33 the right sign and 1 almost no shift, but it gave the smaller shift of Si–H in silicon the wrong sign. All are lines of O, C, Si, Ge or As, so no metal's line was checked, and none was measured at a lone defect in a bulk crystal. They are of the same bond at a surface, at an interface or in a film, where its strain, screening and charge differ. Our shift was too large in 13 of the 14 where our defect was charged (mostly O–H), and too small in 15 of the 22 where it was neutral. On 6 shifts between two forms of a guest, mostly in heavily doped or implanted samples, r²SCAN's mean miss was 2.55 eV (89%), with every sign right. Most of that miss is from two shifts in SiO₂ between forms of opposite charge, which it made about 2.5 times too large.", "known_error": "In our tests in r²SCAN, a cell about twice as large moved 35 shifts at 16 charged defects by a mean 0.02 eV (1.5% of their mean size) and at most 0.08, and 12 shifts at 6 neutral ones by a mean 0.04 eV (6%) and at most 0.15, at a deep defect in silicon. A cutoff of 600 eV with harder PAW files for the light elements moved 20 shifts by a mean 0.01 eV (0.7%). Like atoms' core levels in the perfect cells differ by up to 0.04 eV, and mostly by under 0.01, so a shift of under 0.1 eV means little. Searching 61 defects again, with three times the random moves, found a lower state at 7 of their 183 stable charges (4%).", "notes": ["In our test on one pair of gas molecules, the frozen core of this PAW file for Ta made the Ta 4f shift 16% larger than all-electron ΔSCF's in PySCF."], "lines": [{"line": "Ca 2p", "atom": "Ca1", "which": "the defect's own Ca", "neighbours_in_r²SCAN": "7 O at 2.22 to 2.40 Å", "Bader_charge_in_r²SCAN_e": 1.57, "against": "the line of Ca_Zr(-2) in the same crystal", "shift_eV": {"r²SCAN": 0.27, "HSE06": 0.28, "PBEsol": 0.26}, "agreement_between_methods": "The three methods agree on the sign. They span 0.02 eV, or 7% of their mean size.", "parts_in_r²SCAN_eV": {"initial_state": 0.26, "screening": 0.01}, "alignment_and_images_included_in_r²SCAN_eV": 0.1, "reference_sites_in_r²SCAN": [{"neighbours": "7 O at 2.21 to 2.41 Å", "Bader_charge_e": 1.56}]}, {"line": "Ta 4f", "atom": "Ta2", "which": "the defect's own Ta", "neighbours_in_r²SCAN": "7 O at 1.86 to 2.26 Å", "Bader_charge_in_r²SCAN_e": 2.91, "against": "the line of Ta_Zr(+1) in the same crystal", "shift_eV": {"r²SCAN": -0.46, "HSE06": -0.49, "PBEsol": -0.45}, "agreement_between_methods": "The three methods agree on the sign. They span 0.04 eV, or 9% of their mean size.", "parts_in_r²SCAN_eV": {"initial_state": -0.51, "screening": 0.05}, "alignment_and_images_included_in_r²SCAN_eV": -0.38, "reference_sites_in_r²SCAN": [{"neighbours": "7 O at 1.94 to 2.22 Å", "Bader_charge_e": 2.94}]}, {"line": "O 1s", "atom": "O3", "which": "the O whose bonds the defect changes most, or one of several such, which is on or near a site of its own, 1.9 Å from the nearest part of the defect", "neighbours_in_r²SCAN": "1 Ta at 1.86 Å, 1 Zr at 2.16 Å and 1 Ca at 2.26 Å", "Bader_charge_in_r²SCAN_e": -1.21, "against": "the line of O on the same kind of site in the perfect crystal", "shift_eV": {"r²SCAN": 0.09, "HSE06": 0.08, "PBEsol": 0.06}, "shift_from_the_mean_line_of_all_its_sites_eV": {"r²SCAN": -0.14, "HSE06": -0.17, "PBEsol": -0.17}, "agreement_between_methods": "The three methods agree that it's within 0.1 eV of zero. They span 0.03 eV.", "parts_in_r²SCAN_eV": {"initial_state": 0.1, "screening": -0.01}, "alignment_and_images_included_in_r²SCAN_eV": -0.29, "reference_sites_in_r²SCAN": [{"share": 0.5, "neighbours": "4 Zr at 2.15 to 2.27 Å", "Bader_charge_e": -1.36, "shift_from_the_mean_eV": 0.22}, {"is_this_atom's": true, "share": 0.5, "neighbours": "3 Zr at 2.05 to 2.16 Å", "Bader_charge_e": -1.3, "shift_from_the_mean_eV": -0.22}]}], "structure_in_r²SCAN": {"shape": "One Ca lies on a 7-fold site of Zr, with 7 O at 2.22 to 2.40 Å. One Ta lies on a 7-fold site of Zr, with 7 O at 1.86 to 2.26 Å. Those two atoms are 3.91 Å apart.", "largest_force_eV_per_Å": 0.03, "triplet_above_the_closed_shell_at_this_structure_and_k_point_eV": 4.18, "nearest_and_most_shifted_atoms": {"columns": "atom, x, y and z (Å from the defect's middle), Bader charge (e), and initial-state shift (eV; Ca 2p, O 1s, Ta 4f and Zr 3d) from its own site in the perfect crystal, or for one of the defect's own atoms from its reference", "rows": ["Ca1 1.467 -1.275 -0.207 +1.57 +0.26", "Ta2 -1.467 1.275 0.207 +2.91 -0.51", "O3 -0.406 -0.061 -0.538 -1.21 +0.10", "O4 0.160 2.390 0.499 -1.27 +0.16", "O5 -2.083 2.698 -1.124 -1.33 +0.19", "O6 -2.976 0.210 1.143 -1.33 +0.19", "O7 -0.731 0.646 2.056 -1.28 +0.15", "O8 0.223 -2.937 0.566 -1.28 -0.74", "O9 -2.539 2.827 1.435 -1.35 -0.03", "O10 -2.669 0.251 -1.415 -1.34 -0.16", "O11 2.190 0.270 1.295 -1.35 -0.55", "O12 0.627 -2.020 -2.231 -1.29 -0.54", "O13 3.133 -2.515 -1.297 -1.35 -0.61", "O14 2.649 0.323 -1.476 -1.34 -0.43", "O15 2.673 -2.445 1.509 -1.35 -0.57", "Zr16 -1.024 -0.899 -2.436 +2.65 -0.19", "Zr17 1.878 -3.471 -2.832 +2.64 -0.31", "Zr18 -1.438 -3.939 0.232 +2.63 -0.36"]}, "references": {"Ca_Zr(-2)": "One Ca lies on a 7-fold site of Zr, with 7 O at 2.21 to 2.41 Å.", "Ta_Zr(+1)": "One Ta lies on a 7-fold site of Zr, with 7 O at 1.94 to 2.22 Å."}, "primitive_cell_Å": ["5.1534 0.0000 -0.0098", "0.0000 5.2249 0.0000", "-0.8617 0.0000 5.2606"], "supercell_matrix": [[-1, -2, -1], [1, -2, 1], [-2, 1, 1]], "nearest_image_Å": 12.5}, "run_times": ["r²SCAN relaxation in VASP, with core levels and a triplet's single point, 3 runs (144 atoms): 763 to 1,235 s each on 16 vCPUs (AMD EPYC, Intel Xeon).", "r²SCAN relaxation of the perfect cell in VASP, with core levels and Bader charges (144 atoms): 405 s on 16 vCPUs (AMD EPYC).", "r²SCAN single point in VASP, and its Bader charges in critic2, 4 runs (144 atoms): 312 to 431 s each on 16 vCPUs (AMD EPYC, Intel Xeon).", "r²SCAN single points without a core hole and with each, in VASP, from a semilocal warm-up, 4 runs (144 atoms): 319 to 992 s each on 16 vCPUs (AMD EPYC).", "HSE06 single point without a core hole, in VASP, from a semilocal warm-up, 4 runs (144 atoms): 1,105 to 1,429 s each on 16 vCPUs (AMD EPYC).", "HSE06 single point with a core hole, in VASP, from a semilocal warm-up, 7 runs (144 atoms): 1,127 to 1,692 s each on 16 vCPUs (AMD EPYC, Intel Xeon).", "PBEsol single points without a core hole and with each, in VASP, from a semilocal warm-up, 4 runs (144 atoms): 239 to 790 s each on 16 vCPUs (AMD EPYC).", "PBEsol single point without a core hole, in VASP, from a semilocal warm-up (144 atoms): 140 s on 16 vCPUs (AMD EPYC)."]}